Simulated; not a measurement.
{"formula": "Sc6Te2S", "space_group": "C2/m", "property": "phonon-limited electrical resistivity", "method": {"name": "Harmonic phonons and their coupling to the electrons by linear response in r²SCAN, without spin–orbit coupling, and then the Boltzmann equation, whose result our own script scales to the converged plasma energy", "program": "dft", "known_error": "In our tests it gave 0.35 to 1.6 times the measured resistivities of 37 compounds, and typically 0.85 times."}, "notes": ["The mesh of phonons stands for a supercell 11 Å wide. The electrons' smearing of 0.4 eV, with which the phonons were calculated, can hide a weak charge-density wave. For the sums over the Fermi surface, the phonons and their coupling were interpolated onto a much denser mesh.", "The resistivity that is given without an axis is the inverse of the conductivity's mean over directions, the mean free path is a mean too, and the plasma energy a root mean square.", "Spin fluctuations are left out, and if they are strong here they would add to the resistivity.", "In our tests on 20 superconductors, λ in r²SCAN was typically 1.5 times the value inferred from experiment."], "caution": "Some of these results are doubtful; see the notes after them.", "values": {"resistivity_300K_microohm_cm": 86, "principal_resistivity_300K_microohm_cm": [53, 95, 190], "directions_of_principal_resistivity": ["along b", "at 9° to a", "at 11° to c"], "resistivity_rise_300K_percent_per_K": 0.37, "resistivity_77K_microohm_cm": 13, "resistivity_of_8nm_wire_along_best_of_three_axes_300K_microohm_cm": 67, "current_weighted_mean_free_path_300K_nm": 3.4, "drude_lifetime_300K_fs": 11, "electronic_thermal_conductivity_by_wiedemann_franz_300K_W_per_m_K": 8.5, "plasma_energy_eV": 2.3, "principal_plasma_energy_eV": [1.4, 2.1, 3.0], "directions_of_principal_plasma_energy": ["at 18° to c", "at 16° to a", "along b"], "root_mean_square_fermi_speed_1e6_m_per_s": 0.25, "states_of_both_spins_at_fermi_level_per_eV_per_atom": 0.7, "electron_phonon_coupling_lambda": 0.37, "transport_electron_phonon_coupling": 0.41, "phonon_energy_below_which_half_of_the_transport_coupling_lies_meV": 18, "phonon_energy_below_which_half_of_the_resistivity_at_77K_lies_meV": 14}, "structure": {"cell": {"a": 11.464, "b": 3.805, "c": 9.116, "beta": 92.36}, "sites": [["Sc", "4i", 0.0506, 0, 0.2759], ["Sc", "4i", 0.3637, 0, 0.0516], ["Sc", "4i", 0.3646, 0, 0.4578], ["Te", "4i", 0.2486, 0, 0.7501], ["S", "2a", 0, 0, 0]], "relaxed_in": "r²SCAN", "starting_structure": "a guess, made by putting other elements into another crystal's structure, and relaxing or resizing it with learned potentials"}, "ground_state": {"method": "r²SCAN", "program": "dft", "energy_above_hull_meV_per_atom": 2, "magnetic_order": "none"}, "notes_on_the_results": {"notes": ["In μΩ cm, the resistivity is 1207 times the transport coupling, λ_tr, over the square of the plasma energy in eV, times 0.95 for how fully 300 K excites the phonons, and times 0.95 for the rest: the current favours the states that scatter least, and the bands change within kT of the Fermi level. The rise with temperature and the value at 77 K are by Ziman's formula, which at 77 K lay 10 to 80% above the full Boltzmann equation in our tests.", "The wire is a square one along b, the best of three directions at right angles, whose walls scatter every electron diffusely. Wires in other directions may differ: in our two tests on cubic metals, they gave up to 7% more in NiAl, and about twice as much in ReO₃.", "The mean free path isn't scaled to the converged plasma energy, and its convergence with the mesh for the Fermi surface wasn't checked. With an eighth of the points on the mesh for the Fermi surface, the resistivity comes out within 1%, and the wire's differs by 1%. The full mesh's density of states is within 3% of the converged one. The phonons' own mesh wasn't refined. The phonons were calculated directly at none of the wavevectors that would double the primitive cell, so an instability there could be missed."]}, "run_times": {"this_property": ["r²SCAN single point (9 atoms, 48 k-points): 7 s on 4 vCPUs (Intel Xeon).", "r²SCAN single point (9 atoms, 432 k-points): 20 s on 16 vCPUs (Intel Xeon).", "r²SCAN relaxation (9 atoms, 192 k-points, 2 steps): 14 s on 16 vCPUs (Intel Xeon).", "r²SCAN DFPT electron–phonon coupling with its ground state, Boltzmann resistivity and Eliashberg equations (9 atoms, 243 k-points, 9-point q-mesh, 4,608-point fine k- and q-mesh): 62 min on 60 vCPUs (Intel Xeon).", "Together these used 62 vCPU-hours."]}}